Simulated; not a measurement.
{"formula": "BaIn2Te2S2", "space_group": "Cccm", "property": "Bader charges", "method": {"name": "r²SCAN+rVV10, with Bader's analysis of the density", "program": "our DFT code", "known_error": "In our tests on over 100 crystals, our DFT code's and VASP's mean charges of an element differed by 0.01 e in the median, and by about 0.3 e at most, in perchlorates, where our DFT code's match a calculation with all the electrons."}, "notes": ["A Bader charge is not an oxidation state: in a salt it's usually smaller, and in an alloy it also counts how the atoms share the space.", "Our own script averages the atoms' charges, and gives any maximum of the density on a bond between two like atoms of a non-metal or metalloid to those atoms.", "The values leave out spin–orbit coupling.", "The remaining notes are on the crystal's structure and ground state.", "The gap in r²SCAN+rVV10 is typically 20 to 30% too narrow, by our tests."], "values": {"mean_charges_e": {"Ba": 1.5, "In": 1.08, "Te": -0.78, "S": -1.05}, "mean_basin_volumes_Å3": {"Ba": 28.4, "In": 20.7, "Te": 43.8, "S": 34.6}}, "structure": {"cell": {"a": 6.949, "b": 11.672, "c": 11.505}, "sites": [["Ba", "4a", 0, 0, 0.25], ["In", "8l", 0.015, 0.2716, 0], ["Te", "8k", 0.25, 0.25, 0.3182], ["S", "8l", 0.2159, 0.0892, 0]], "relaxed_in": "r²SCAN+rVV10", "starting_structure": "a calculated one, made by putting other elements into a structure from the Materials Project or the Crystallography Open Database and relaxing it with the learned potential PET-OMat"}, "ground_state": {"method": "r²SCAN+rVV10", "program": "our DFT code", "energy_above_hull_meV_per_atom": 46, "magnetic_order": "none"}, "notes_on_the_results": {"notes": ["The basins leave out 3% of the cell, where the density is under 0.001 electrons per bohr³."]}, "run_times": {"this_property": ["Our DFT code, r²SCAN+rVV10 single point with Bader charges (14 atoms, 96 k-points): 15 s on 16 vCPUs (AMD EPYC)."]}}